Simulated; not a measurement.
{"formula": "KNb(PO4)2", "space_group": "C2/c", "property": "band gap", "method": {"name": "HSE06, without phonons or spin–orbit coupling, but for the values that name the coupling", "program": "dft"}, "notes": ["HSE06's band edges were sought on its k-mesh, at points where the ground state's bands lie at or near their edges, and where its own levels pointed to a narrower gap. So a place that symmetry doesn't fix is usually taken from those bands, and is only rough.", "Coordinates of k are in the reciprocal axes of the conventional cell."], "caution": "The crystal's structure or ground state is in some doubt; see the notes after the results.", "values": {"band_gap_eV": 4.33, "gap_type": "indirect", "valence_top_at": "near k = (0.58, 0.05, −0.05)", "conduction_bottom_at": "zone-boundary point k = (0, 1, 0)", "least_direct_gap_eV": 4.37, "least_direct_gap_at": "zone-boundary point k = (0, 1, 0)", "band_gap_with_spin_orbit_eV": 4.32}, "structure": {"cell": {"a": 8.884, "b": 9.235, "c": 9.027, "beta": 112.51}, "sites": [["K", "4e", 0, 0.2411, 0.25], ["Nb", "4e", 0, 0.656, 0.25], ["P", "8f", 0.2397, 0.4341, 0.1294], ["O", "8f", 0.1032, 0.355, 0.9873], ["O", "8f", 0.1483, 0.4957, 0.7292], ["O", "8f", 0.1602, 0.1929, 0.7617], ["O", "8f", 0.165, 0.0375, 0.4227]], "relaxed_in": "r²SCAN", "starting_structure": "a calculated one from the Materials Cloud three-dimensional crystals database, as copied in the data set Massive Atomic Diversity"}, "ground_state": {"method": "r²SCAN", "program": "dft", "energy_above_hull_meV_per_atom": 41, "band_gap_eV": 3.27, "magnetic_order": "none"}, "notes_on_the_results": {"notes": ["The gap with spin–orbit coupling is HSE06's, less the 0.01 eV that the coupling takes from the gap in r²SCAN on this structure.", "The remaining notes are on the crystal's structure and ground state.", "The crystal lies 41 meV per atom above another structure of this formula, one from OQMD in space group C2/m.", "Another structure of this formula, a measured one (COD 1530297) in space group P2_1/c, lies 33 meV per atom below the crystal."], "on_the_method": {"known_error": "In our tests on 35 oxides of early transition metals to which it gave over 4 eV, HSE06's gap was always wider than the measured one, mostly an edge of absorption, by 1.0 eV on average."}}, "run_times": {"this_property": ["HSE06 single point with band energies (24 atoms, 18 k-points, bands at 6 k-points): 30 s on 16 vCPUs (AMD EPYC).", "r²SCAN+SOC single point with band energies (24 atoms, 32 k-points, with a search for the band edges over many further k-points): 26 s on 16 vCPUs (AMD EPYC).", "Together these used 15 vCPU-minutes.", "Of these, the runs added for a study of the band edges with spin–orbit coupling (methods run: r²SCAN+SOC) used 6.9 vCPU-minutes.", "A calculation may also rest on runs that weren't added for it."]}}